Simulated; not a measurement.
{"formula": "Y5AlSi2", "space_group": "I4/mcm", "property": "magnetic ground state among collinear orders", "method": {"name": "r²SCAN", "program": "dft", "known_error": "On metals with no moment on V to Ni or in an f shell in our tests, it told rightly whether a magnet has a net moment or is an antiferromagnet in 4 of 7, gave moments to 7 of 18 that have no magnetic order, and made weak magnets' moments several times too large. Its competing phases and elements may have used any of our builds. Put on one zero, their energies agreed within 0.13 meV per atom in nine of ten, but about one magnetic run in fifty ended in another state."}, "notes": ["The moments are spins alone, and a site's is that within a sphere whose radius is about 0.4 of its atom's shortest bond.", "A label such as Y2 counts that element's sites, in the structure's order."], "caution": "Some of these results are doubtful; see the notes after them.", "values": {"magnetic_order": "antiferromagnetic", "kind_of_order_is_decided_in_this_method": true, "net_moment_μB_per_formula_unit": 0.0, "site_moments_μB": {"Y2": [0.04, -0.04]}, "list_of_orders": [{"order": "spins opposed in none of the Y2–Y2 pairs at 3.51 Å, all at 3.90 Å and none at 3.98 Å", "energy_meV_per_magnetic_atom": -1.5}, {"order": "the ground state's order (spins opposed in all of the Y2–Y2 pairs at 3.51 Å, all at 3.90 Å and none at 3.98 Å)", "energy_meV_per_magnetic_atom": -1.4}, {"order": "spins opposed in half of the Y2–Y2 pairs at 3.51 Å, half at 3.90 Å and none at 3.98 Å", "energy_meV_per_magnetic_atom": -0.8}, {"order": "parallel spins", "energy_meV_per_magnetic_atom": 0}]}, "structure": {"cell": {"a": 7.672, "c": 13.869}, "sites": [["Y", "4c", 0, 0, 0], ["Y", "16l", 0.1685, 0.6685, 0.1407], ["Al", "4a", 0, 0, 0.25], ["Si", "8h", 0.3714, 0.8714, 0]], "relaxed_in": "r²SCAN", "starting_structure": "a calculated one from the Alexandria database"}, "ground_state": {"method": "r²SCAN", "program": "dft", "energy_above_hull_meV_per_atom": 18}, "notes_on_the_results": {"notes": ["By their coarse meshes of k-points, the list's energies can be several meV off.", "Spins are opposed in all of the Y2–Y2 pairs at 3.51 Å and in none at 3.66 Å. Each spin is spread over several atoms or lies between them. The spin density's absolute value adds up to 0.77 μB per formula unit, and the moments within atomic spheres, without their signs, to 0.17. The state that counts as parallel spins has a net moment of 0.67 μB per formula unit. DFT often gives a metal weak moments that the real one lacks, so this one's may not be real.", "This is the lowest state found from 13 collinear starts. The list's distances and energies, per magnetic atom, are from rougher runs with fewer k-points, on the structure relaxed from parallel spins. With the full k-points, and relaxed only where that promised a gain, this state lies 1.1 meV per magnetic atom below parallel spins. Relaxing this order promised next to no gain, so its structure is the one to which the parallel start relaxed. Most of the moment lies outside the spheres of the atoms that count as magnetic, so these energies aren't couplings between those atoms' spins. The list leaves out the starts that lost their opposed spins, or that were compared only on other k-points, and some higher states. With the full k-points, the start that is lowest in the list ends 1.0 meV per magnetic atom above this order, before either is relaxed. On the structure relaxed from parallel spins, this order lies 1.1 meV per magnetic atom below them with the full k-points, and 1.0 below them with a finer mesh. The atoms that count as magnetic here are 4/5 of the Y.", "Another opposed order of its spins, which wasn't relaxed, may lie as low, and would have somewhat different moments and bands."]}}